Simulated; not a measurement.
{"formula": "KSm(SO4)2·H2O", "space_group": "P2_1/c", "property": "relaxed structure and formation energy", "method": {"name": "r²SCAN", "program": "our DFT code", "known_error": "On compounds of trivalent lanthanides with 4f in the core in our tests, it missed measured volumes by 1.5% and five formation enthalpies by 0.1 eV per atom on average. Its competing phases and elements may have used any of our builds. Put on one zero, their energies agreed within 0.13 meV per atom in nine of ten, but about one magnetic run in fifty ended in another state."}, "notes": ["The hull is built from a list of measured and predicted phases of these elements, in the same method. Most of those were relaxed by a learned potential and then loosely by DFT, which in a few left the potential's cell as it was.", "A label such as H1 counts that element's sites, in the structure's order.", "Our list of phases has no other structure of this formula, so none was compared.", "Sm is calculated as trivalent, with its 4f electrons held in the core, so their moment and levels are left out. Its PAW file is pslibrary's, regenerated with an added f projector that was set by agreement with VASP.", "Holding 4f in the core leaves false steps in formation energy from one lanthanide to the next. In our tests against measurement, and relative to La₂O₃, the sesquioxides in plain r²SCAN are bound too weakly by 0.4 eV for each Pr, 0.25 for Nd and 0.1 for Sm, and too strongly by up to 0.1 for Tb to Er and 0.2 for Tm. Gd's and Lu's, with 4f in the valence, are 0.15 and 0.2 too weak on that scale. The steps are smaller in alloys. The energy above the hull mostly cancels these steps. A frozen 4f shell overstates the lanthanides' contraction. In our r²SCAN tests against measured cells, insulators' volumes were typically 2% too large with Pr or Nd and 1 to 2% too small with Dy to Tm, against 0.5% too large with Y, La or Lu. Sm's empty 4f level may really lie below the conduction band, and narrow the gap.", "The gap in r²SCAN is usually too narrow, unless a real 4f level lies inside it."], "values": {"formation_energy_eV_per_atom": -2.027, "energy_above_hull_meV_per_atom": 2, "band_gap_eV": 6.38, "gap_is_direct": true, "least_direct_gap_eV": 6.38, "density_g_per_cm3": 3.48, "volume_Å3_per_atom": 12.73, "magnetic_order_without_4f_moments": "none", "dimensions_of_bonding": 3, "is_polar": false, "nearest_neighbours_Å": {"H–O": 0.97, "S–O": 1.47, "Sm–O": 2.36, "K–O": 2.78}, "neighbours": {"K": "9 O at 2.78 to 3.16 Å [1 more O at 3.53 Å]", "Sm": "9 O at 2.36 to 2.67 Å [1 more O at 3.51 Å]", "H1": "1 O at 0.98 Å, facing 1 O at 1.96 Å (O–H···O 162°)", "H2": "1 O at 0.97 Å, facing 1 O at 2.02 Å (O–H···O 149°)", "S1 and S2": "4 O at 1.47 to 1.49 Å", "O1, O2, O3, O4, O6 and O9": "1 S at 1.47 to 1.49 Å, 1 Sm at 2.39 to 2.67 Å and 1 K at 2.78 to 3.02 Å", "O5": "2 H at 0.97 and 0.98 Å (106° apart), 1 Sm at 2.55 Å and 1 K at 2.95 Å", "O7 and O8": "1 S at 1.47 to 1.49 Å, 1 Sm at 2.36 to 2.43 Å and 1 K at 3.10 to 3.16 Å"}, "shortest_distances_of_other_pairs_Å": {"K–S": 3.54}, "lowest_mixture_of_other_formulas": [{"formula": "KSm(SO4)2", "space_group": "P2_1/c", "share_of_atoms": 0.8, "formation_energy_eV_per_atom": -2.276, "structure_is_from": "the Materials Project"}, {"formula": "H2O", "space_group": "Cmc2_1", "share_of_atoms": 0.2, "formation_energy_eV_per_atom": -1.045, "structure_is_from": "the Materials Project"}], "energy_above_that_mixture_meV_per_atom": 2}, "structure": {"cell": {"a": 9.995, "b": 8.466, "c": 10.274, "beta": 118.54}, "sites": [["K", "4e", 0.2144, 0.1863, 0.1907], ["Sm", "4e", 0.265, 0.658, 0.033], ["H", "4e", 0.2765, 0.5166, 0.4301], ["H", "4e", 0.4064, 0.5018, 0.5923], ["S", "4e", 0.0499, 0.6307, 0.1766], ["S", "4e", 0.4794, 0.6832, 0.8896], ["O", "4e", 0.0539, 0.7447, 0.0683], ["O", "4e", 0.0695, 0.7124, 0.3111], ["O", "4e", 0.0988, 0.0502, 0.3896], ["O", "4e", 0.1774, 0.5185, 0.2129], ["O", "4e", 0.3048, 0.545, 0.5321], ["O", "4e", 0.3309, 0.6013, 0.8359], ["O", "4e", 0.4049, 0.079, 0.6143], ["O", "4e", 0.4603, 0.6813, 0.2904], ["O", "4e", 0.476, 0.2612, 0.959]], "relaxed_in": "r²SCAN", "before_relaxation": {"source": "a calculated one from the Materials Project", "space_group": "P2_1/c", "cell": {"a": 10.13, "b": 8.553, "c": 10.46, "beta": 118.6}, "sites": [["K", "4e", 0.2139, 0.185, 0.1924], ["Sm", "4e", 0.2611, 0.6533, 0.0323], ["H", "4e", 0.2858, 0.5143, 0.4469], ["H", "4e", 0.4079, 0.5194, 0.6109], ["S", "4e", 0.0503, 0.6323, 0.1776], ["S", "4e", 0.4846, 0.6869, 0.8899], ["O", "4e", 0.0542, 0.7462, 0.0704], ["O", "4e", 0.0711, 0.7132, 0.3115], ["O", "4e", 0.0987, 0.0536, 0.3877], ["O", "4e", 0.1753, 0.5187, 0.2113], ["O", "4e", 0.3052, 0.5539, 0.5423], ["O", "4e", 0.3395, 0.6034, 0.8474], ["O", "4e", 0.4037, 0.0792, 0.6171], ["O", "4e", 0.4586, 0.6851, 0.2827], ["O", "4e", 0.462, 0.2483, 0.9623]]}}, "notes_on_the_results": {"notes": ["DFT reaches this structure both by itself and after a learned potential has taken the relaxation's first steps. No distortion of lower symmetry was looked for, except any that an order of spins or orbitals brings, so the crystal may be unstable against one.", "Through its 9 O, Sm shares edges with 2 S, and corners with 4 S. Through its 4 O, each S shares an edge with 1 Sm, and corners with 2 Sm. That count leaves out K.", "The formation energy is relative to bcc K, rhombohedral Sm, H₂ molecules, orthorhombic S₈ and O₂ molecules.", "The relaxed crystal is itself among the listed phases, one from the Materials Project, and the Materials Project or the COD lists a sample in its space group.", "No moments survive from a start with parallel spins.", "The band gap is direct, at Γ."]}, "run_times": {"relaxation_and_ground_state": ["The learned potential PET-OMat, first guess at the structure, which DFT may not use (60 atoms): 24 s on 4 vCPUs (AMD EPYC).", "Our DFT code, r²SCAN single point, 3 runs (60 atoms): from 19 s (16 k-points, spin-polarised) to 21 s (60 k-points) on 16 vCPUs (AMD EPYC), summing to 60 s.", "Our DFT code, r²SCAN relaxation, 2 runs (60 atoms): 28 s (8 k-points, 8 steps) and 44 s (16 k-points, 11 steps) on 16 vCPUs (AMD EPYC).", "Our DFT code, r²SCAN single point with band energies, 2 runs (60 atoms, 16 k-points): 15 s (bands at 5 k-points) and 38 s (bands at 59 k-points) on 16 vCPUs (AMD EPYC).", "Together these used 51 vCPU-minutes."]}}